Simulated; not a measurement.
{"formula": "YNi3Ga4", "space_group": "P4/mmm", "property": "plasma frequency and Fermi velocity", "method": {"name": "r²SCAN", "program": "The DFT code and BoltzTraP2 26.3.1", "known_error": "In our tests on 28 metals, its plasma frequencies missed the measured ones by 13% in the median and were mostly too high, most of all in the magnets Fe and FeSn, at 1.7 and 2.6 times the measured."}, "notes": ["BoltzTraP2 interpolated the bands from 1014 irreducible k-points. The sums over the Fermi surface are at 300 K, without spin–orbit coupling. The plasma frequency is Drude's, unscreened. All electrons are taken to have one mean free path λ, which isn't calculated. Correlations that make electrons heavier are left out."], "values": {"plasma_frequency_eV": 5.77, "rms_fermi_velocity_1e5_m_per_s": 6.01, "resistivity_times_mean_free_path_1e-16_ohm_m2": 9.25, "lowest_plasma_frequency_eV": 4.51, "highest_plasma_frequency_eV": 6.3, "resistivity_times_mean_free_path_along_best_axis_1e-16_ohm_m2": 7.96, "resistivity_times_mean_free_path_along_worst_axis_1e-16_ohm_m2": 13.7}, "structure": {"cell": {"a": 3.996, "c": 7.795}, "sites": [["Y", "1a", 0, 0, 0], ["Ni", "1b", 0, 0, 0.5], ["Ni", "2h", 0.5, 0.5, 0.1474], ["Ga", "4i", 0, 0.5, 0.3228]], "relaxed_in": "r²SCAN", "starting_structure": "a calculated one from the Alexandria database"}, "ground_state": {"method": "r²SCAN", "program": "dft", "energy_above_hull_meV_per_atom": 96, "magnetic_order": "none"}, "notes_on_the_results": {"notes": ["The plasma frequency is 6.30 eV in the ab plane and 4.51 along c, with a root mean square of 5.77. On their own k-mesh, these sums have 0.55 states per eV and atom at the Fermi level.", "The resistivity times λ is 7.96 × 10⁻¹⁶ Ω m² in the ab plane and 13.7 along c, with a harmonic mean of 9.25."]}, "run_times": {"this_property": ["r²SCAN single point with band energies, 2 runs (8 atoms, 384 k-points): 19 s (bands at 72 k-points) and 23 s (bands at 165 k-points) on 4 vCPUs (Intel Xeon).", "r²SCAN single point with band energies, 5 runs (8 atoms, 384 k-points): from 6 s (bands at 400 k-points) to 14 s (bands at 320 k-points) on 16 vCPUs, summing to 49 s.", "BoltzTraP2, band interpolation and Boltzmann transport, 4 runs (8 atoms, 7 bands): from 11 s (72 irreducible k-points) to 20 s (1,014 irreducible k-points) on 4 vCPUs (AMD EPYC), summing to 54 s.", "Together these used 19 vCPU-minutes."]}}